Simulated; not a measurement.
{"material": "Al₃Sc(111) on Al-ended Ti₂AlC(0001) (211 MAX structure)", "family": "metal films on conducting carbides and nitrides", "design": {"metal": "Al3Sc(111)", "substrate": "Ti2AlC(0001):Al"}, "interface": "Al₃Sc(111) on Al-ended Ti₂AlC(0001) (211 MAX structure)", "metal_structure": "L1₂", "model": "A clean film on a clean face, at 0 K. It is strained to a common cell with at least six of its atoms to a layer, and never to a smaller one or a multiple of that, even where the two lattices match, so it usually meets the face at many different sites. The work of adhesion is the work to part them, or twice the metal's surface energy if that is less. The contact angle follows from it by the Young–Dupré equation.", "method": "r²SCAN+rVV10 with PAW at 450 eV, in the DFT code. The learned potential PET-MAD searched for the face's reconstruction and the film's placing, and DFT relaxed the lowest that it found, with the ceramic's lower half held and the film's outer layers rigid. There is no dipole correction. Each material's crystal and surface energy, and an insulator's band edges, were calculated once beforehand, and aren't among this design's timed runs.", "check_against_measurements": {"summary": "The work of adhesion was compared with published wetting, mostly read at second hand (Samsonov 1980, Xiao 1996, Nicholas 1998, Frage 2002, and others). Nearly all is of liquid drops, whose works were divided by 0.78, the median ratio of the liquids' measured tensions to the calculated surface energies. Only six pairs on these crystals were scored, too few for a verdict. Changes between Ag, Cu, Co and Ni on TiN were 0.89 J/m² off, against 1.68 for predicting none. The one change of substrate was 2.7 J/m² off, against a single doubtful angle for Co on ZrN, so the least change is supported only for a change of metal. On TiN and TiC, Ag, Cu, Co and Sn came out 0.5 to 1.2 J/m² too high. Pairs that reacted in the laboratory or were disputed were left out, though some are allowed here, such as Co on TiC. The angle was not scored, and the height is unchecked. Those six are all on the rock salt structure. Two that were found later, Cu on Mo₂C and Ag on Ti₂SnC, were missed by 0.1 and 0.2 J/m². The second was calculated to wet fully, so its value is just twice silver's surface energy. The other structures are unchecked, as are films of Sb, Bi and compounds.", "properties": {"work of adhesion": {"bar": "missed, with an error in a change of 1.30 J/m² where at most 0.45 was allowed, on 4 independent changes where 8 were needed", "least_change_taken_as_resolved": "1.5 J/m²"}}}, "known_limit": "The work to part is the strained film's, while the metal's surface energy is the unstrained one. The contact angle, the cap on the work of adhesion and any interface energy therefore mix the two, and may be biased where the strain changes the film's area by over 5%, as it does in this cell. The size of that bias wasn't calculated.", "warnings": ["This face's ending names its highest atoms, or an ionic crystal's highest cation, which needn't make up its whole outer plane.", "The film is perfectly ordered, and none of its elements is let gather at a face. Its contact angle is only formal."], "work_of_adhesion_J_per_m2": 2.3, "work_to_part_J_per_m2": 2.3, "work_to_part_before_sides_relax_J_per_m2": 2.5, "work_to_part_by_PET_MAD_J_per_m2": 2.12, "given_back_as_sides_relax_J_per_m2": {"film": 0.1, "ceramic": 0.1}, "contact_angle_degrees": 58, "metal_surface_energy_J_per_m2": 1.5, "ceramic_surface_energy_mean_of_both_faces_J_per_m2": 2.33, "first_layer_above_highest_ceramic_atom_angstrom": 2.39, "first_layer_to_nearest_ceramic_atom": {"Al–Al": {"least_angstrom": 2.62, "mean_angstrom": 2.7, "film_atoms": 12, "film_atoms_near_the_least": 12, "near_means_within_angstrom": 0.35}, "Al–Ti": {"least_angstrom": 4.54, "mean_angstrom": 4.76, "film_atoms": 12, "film_atoms_near_the_least": 9, "near_means_within_angstrom": 0.35}, "Al–C": {"least_angstrom": 5.8, "mean_angstrom": 5.88, "film_atoms": 12, "film_atoms_near_the_least": 12, "near_means_within_angstrom": 0.35}, "Sc–Al": {"least_angstrom": 2.84, "mean_angstrom": 2.88, "film_atoms": 4, "film_atoms_near_the_least": 4, "near_means_within_angstrom": 0.35}, "Sc–Ti": {"least_angstrom": 4.85, "mean_angstrom": 4.91, "film_atoms": 4, "film_atoms_near_the_least": 4, "near_means_within_angstrom": 0.35}, "Sc–C": {"least_angstrom": 5.87, "mean_angstrom": 6.07, "film_atoms": 4, "film_atoms_near_the_least": 4, "near_means_within_angstrom": 0.35}}, "in_the_top_angstrom_of_a_cell_of_the_bare_face": "1 Al", "area_angstrom2": 104.7, "film_principal_strains": [-0.0471, -0.0471], "angle_as_laid_between_film_shortest_in_plane_bond_and_face_shortest_repeat_degrees": 13.9, "k_mesh": [3, 3, 1], "crystals": ["Ti₂AlC is indexed in P63/mmc, with a = 3.049 Å, c = 13.687 Å, as DFT relaxed it. It started from the Materials Project's entry mp-12990, which PET-MAD relaxed first.", "Al₃Sc is indexed in Pm-3m, with a = 4.079 Å, as DFT relaxed it. It started from the Materials Project's entry mp-2121, which PET-MAD relaxed first."], "structure_relaxed_by_PET_MAD": {"cell_angstrom": [[-3.049, 10.563, 0.0], [-10.673, 2.641, 0.0], [0.0, 0.0, 32.018]], "elements": ["Al", "Al", "Al", "Al", "Al", "Al", "Al", "Al", "Al", "Al", "Al", "Al", "Al", "Ti", "Ti", "Ti", "Ti", "Ti", "Ti", "Ti", "Ti", "Ti", "Ti", "Ti", "Ti", "Ti", "C", "C", "C", "C", "C", "C", "C", "C", "C", "C", "C", "C", "C", "Ti", "Ti", "Ti", "Ti", "Ti", "Ti", "Ti", "Ti", "Ti", "Ti", "Ti", "Ti", "Ti", "Al", "Al", "Al", "Al", "Al", "Al", "Al", "Al", "Al", "Al", "Al", "Al", "Al", "Ti", "Ti", "Ti", "Ti", "Ti", "Ti", "Ti", "Ti", "Ti", "Ti", "Ti", "Ti", "Ti", "C", "C", "C", "C", "C", "C", "C", "C", "C", "C", "C", "C", "C", "Ti", "Ti", "Ti", "Ti", "Ti", "Ti", "Ti", "Ti", "Ti", "Ti", "Ti", "Ti", "Ti", "Al", "Al", "Al", "Al", "Al", "Al", "Al", "Al", "Al", "Al", "Al", "Al", "Sc", "Sc", "Sc", "Sc", "Al", "Al", "Al", "Al", "Al", "Al", "Al", "Al", "Al", "Al", "Al", "Al", "Sc", "Sc", "Sc", "Sc", "Al", "Al", "Al", "Al", "Al", "Al", "Al", "Al", "Al", "Al", "Al", "Al", "Sc", "Sc", "Sc", "Sc", "Al", "Al", "Al", "Al", "Al", "Al", "Al", "Al", "Al", "Al", "Al", "Al", "Sc", "Sc", "Sc", "Sc"], "positions_angstrom": [[-4.674, 6.23, 16.913], [-11.944, 8.795, 16.882], [-8.957, 8.644, 16.87], [-3.017, 3.761, 16.872], [-10.675, 6.157, 16.802], [-7.745, 5.944, 16.881], [-1.646, 1.093, 16.882], [-9.372, 3.429, 16.873], [-6.419, 3.427, 16.896], [-3.059, 8.689, 16.911], [-10.429, 11.198, 16.895], [-7.537, 11.767, 16.898], [-5.988, 8.852, 16.912], [-3.037, 7.021, 14.657], [-10.629, 9.651, 14.622], [-7.599, 9.7, 14.659], [-1.508, 4.413, 14.612], [-9.146, 7.017, 14.612], [-6.124, 7.038, 14.658], [-10.694, 4.408, 14.612], [-7.672, 4.374, 14.624], [-4.604, 4.413, 14.659], [-12.195, 12.29, 14.659], [-6.099, 1.758, 14.653], [-3.047, 1.813, 14.624], [-4.566, 9.703, 14.657], [-12.191, 10.546, 13.494], [-9.13, 10.559, 13.482], [-6.091, 10.575, 13.494], [-10.66, 7.916, 13.45], [-7.615, 7.926, 13.489], [-4.575, 7.92, 13.512], [-9.159, 5.269, 13.45], [-6.116, 5.28, 13.494], [-3.06, 5.284, 13.489], [-7.634, 2.623, 13.483], [-4.582, 2.654, 13.483], [-1.529, 2.652, 13.45], [-0.0, -0.013, 13.488], [-4.584, 6.165, 12.347], [-12.201, 8.802, 12.328], [-9.13, 8.802, 12.326], [-3.062, 3.534, 12.326], [-10.674, 6.159, 12.305], [-7.622, 6.16, 12.328], [-1.526, 0.875, 12.328], [-9.157, 3.501, 12.326], [-6.108, 3.519, 12.338], [-3.052, 8.791, 12.348], [-10.671, 11.433, 12.338], [-7.62, 11.448, 12.338], [-6.092, 8.804, 12.347], [-3.049, 7.042, 10.059], [-10.673, 9.683, 10.059], [-7.624, 9.683, 10.059], [-1.525, 4.401, 10.059], [-9.148, 7.042, 10.059], [-6.099, 7.042, 10.059], [-10.673, 4.401, 10.059], [-7.624, 4.401, 10.059], [-4.574, 4.401, 10.059], [-12.198, 12.324, 10.059], [-6.099, 1.761, 10.059], [-3.049, 1.761, 10.059], [-4.574, 9.683, 10.059], [-4.575, 6.161, 7.792], [-12.198, 8.802, 7.792], [-9.149, 8.802, 7.792], [-3.05, 3.52, 7.792], [-10.674, 6.161, 7.792], [-7.624, 6.161, 7.792], [-1.525, 0.88, 7.792], [-9.149, 3.52, 7.792], [-6.1, 3.52, 7.792], [-3.05, 8.802, 7.792], [-10.674, 11.443, 7.792], [-7.624, 11.443, 7.792], [-6.1, 8.802, 7.792], [-12.198, 10.563, 6.618], [-9.149, 10.563, 6.618], [-6.099, 10.563, 6.618], [-10.674, 7.922, 6.618], [-7.624, 7.922, 6.618], [-4.575, 7.922, 6.618], [-9.149, 5.281, 6.618], [-6.099, 5.281, 6.618], [-3.05, 5.281, 6.618], [-7.624, 2.641, 6.618], [-4.575, 2.641, 6.618], [-1.525, 2.641, 6.618], [-3.05, 10.563, 6.618], [-3.05, 7.042, 5.5], [-10.674, 9.683, 5.5], [-7.624, 9.683, 5.5], [-1.525, 4.401, 5.5], [-9.149, 7.042, 5.5], [-6.099, 7.042, 5.5], [-10.674, 4.401, 5.5], [-7.624, 4.401, 5.5], [-4.575, 4.401, 5.5], [-12.198, 12.324, 5.5], [-6.099, 1.761, 5.5], [-3.05, 1.761, 5.5], [-4.575, 9.683, 5.5], [-15.997, 13.15, 19.262], [-21.327, 14.584, 19.394], [-17.506, 18.428, 19.261], [-22.871, 19.867, 19.136], [-14.041, 15.158, 19.138], [-19.388, 16.463, 19.396], [-15.671, 20.485, 19.258], [-21.02, 21.794, 19.264], [-13.296, 12.59, 19.264], [-18.726, 13.844, 19.403], [-14.909, 17.789, 19.143], [-20.157, 19.178, 19.267], [-16.744, 15.741, 19.438], [-22.023, 17.236, 19.44], [-18.291, 21.126, 19.417], [-23.728, 22.482, 19.439], [-18.286, 15.392, 21.786], [-12.942, 14.086, 21.767], [-19.822, 20.69, 21.756], [-14.494, 19.352, 21.778], [-16.381, 17.373, 21.765], [-21.718, 18.725, 21.776], [-14.846, 12.106, 21.754], [-20.203, 13.426, 21.785], [-15.599, 14.732, 21.778], [-20.947, 16.069, 21.786], [-17.144, 20.012, 21.755], [-22.487, 21.35, 21.767], [-19.052, 18.053, 21.753], [-13.713, 16.724, 21.657], [-17.516, 12.76, 21.754], [-12.197, 11.435, 21.752], [-15.236, 16.282, 24.162], [-20.573, 17.602, 24.162], [-16.761, 21.563, 24.162], [-22.098, 22.884, 24.162], [-17.142, 14.301, 24.162], [-22.479, 15.622, 24.162], [-18.667, 19.583, 24.162], [-24.003, 20.903, 24.162], [-17.904, 16.942, 24.162], [-23.241, 18.262, 24.162], [-19.429, 22.224, 24.162], [-24.766, 23.544, 24.162], [-14.474, 13.641, 24.162], [-19.81, 14.961, 24.162], [-15.999, 18.922, 24.162], [-21.335, 20.243, 24.162], [-15.999, 13.201, 26.518], [-21.335, 14.521, 26.518], [-17.523, 18.482, 26.518], [-22.86, 19.803, 26.518], [-14.093, 15.181, 26.518], [-19.429, 16.502, 26.518], [-15.618, 20.463, 26.518], [-20.954, 21.784, 26.518], [-13.33, 12.54, 26.518], [-18.667, 13.861, 26.518], [-14.855, 17.822, 26.518], [-20.192, 19.143, 26.518], [-16.761, 15.842, 26.518], [-22.098, 17.162, 26.518], [-18.286, 21.123, 26.518], [-23.622, 22.444, 26.518]]}, "structure_relaxed_by_DFT": {"cell_angstrom": [[-3.049, 10.563, 0.0], [-10.673, 2.641, 0.0], [0.0, 0.0, 32.018]], "elements": ["Al", "Al", "Al", "Al", "Al", "Al", "Al", "Al", "Al", "Al", "Al", "Al", "Al", "Ti", "Ti", "Ti", "Ti", "Ti", "Ti", "Ti", "Ti", "Ti", "Ti", "Ti", "Ti", "Ti", "C", "C", "C", "C", "C", "C", "C", "C", "C", "C", "C", "C", "C", "Ti", "Ti", "Ti", "Ti", "Ti", "Ti", "Ti", "Ti", "Ti", "Ti", "Ti", "Ti", "Ti", "Al", "Al", "Al", "Al", "Al", "Al", "Al", "Al", "Al", "Al", "Al", "Al", "Al", "Ti", "Ti", "Ti", "Ti", "Ti", "Ti", "Ti", "Ti", "Ti", "Ti", "Ti", "Ti", "Ti", "C", "C", "C", "C", "C", "C", "C", "C", "C", "C", "C", "C", "C", "Ti", "Ti", "Ti", "Ti", "Ti", "Ti", "Ti", "Ti", "Ti", "Ti", "Ti", "Ti", "Ti", "Al", "Al", "Al", "Al", "Al", "Al", "Al", "Al", "Al", "Al", "Al", "Al", "Sc", "Sc", "Sc", "Sc", "Al", "Al", "Al", "Al", "Al", "Al", "Al", "Al", "Al", "Al", "Al", "Al", "Sc", "Sc", "Sc", "Sc", "Al", "Al", "Al", "Al", "Al", "Al", "Al", "Al", "Al", "Al", "Al", "Al", "Sc", "Sc", "Sc", "Sc", "Al", "Al", "Al", "Al", "Al", "Al", "Al", "Al", "Al", "Al", "Al", "Al", "Sc", "Sc", "Sc", "Sc"], "positions_angstrom": [[-4.691, 6.233, 16.91], [-11.926, 8.794, 16.874], [-8.92, 8.649, 16.872], [-3.031, 3.791, 16.873], [-10.673, 6.16, 16.788], [-7.761, 5.93, 16.873], [-1.653, 1.115, 16.874], [-9.39, 3.402, 16.872], [-6.473, 3.405, 16.904], [-3.05, 8.663, 16.91], [-10.387, 11.175, 16.904], [-7.535, 11.825, 16.905], [-5.974, 8.867, 16.91], [-3.037, 7.017, 14.648], [-10.627, 9.648, 14.615], [-7.593, 9.703, 14.652], [-1.515, 4.415, 14.605], [-9.14, 7.026, 14.605], [-6.125, 7.042, 14.648], [-10.69, 4.401, 14.605], [-7.675, 4.377, 14.614], [-4.608, 4.415, 14.652], [-12.194, 12.286, 14.652], [-6.099, 1.759, 14.654], [-3.043, 1.815, 14.615], [-4.559, 9.704, 14.648], [-12.186, 10.543, 13.496], [-9.128, 10.564, 13.486], [-6.087, 10.582, 13.496], [-10.658, 7.916, 13.451], [-7.616, 7.933, 13.49], [-4.574, 7.921, 13.52], [-9.16, 5.27, 13.451], [-6.121, 5.28, 13.496], [-3.063, 5.281, 13.489], [-7.632, 2.622, 13.486], [-4.585, 2.656, 13.486], [-1.527, 2.655, 13.451], [0.007, -0.014, 13.489], [-4.584, 6.168, 12.351], [-12.199, 8.801, 12.33], [-9.127, 8.806, 12.33], [-3.064, 3.536, 12.33], [-10.673, 6.161, 12.312], [-7.623, 6.162, 12.33], [-1.524, 0.878, 12.33], [-9.155, 3.499, 12.33], [-6.108, 3.521, 12.345], [-3.05, 8.79, 12.351], [-10.669, 11.434, 12.345], [-7.618, 11.45, 12.345], [-6.088, 8.807, 12.351], [-3.049, 7.042, 10.059], [-10.673, 9.683, 10.059], [-7.624, 9.683, 10.059], [-1.525, 4.401, 10.059], [-9.148, 7.042, 10.059], [-6.099, 7.042, 10.059], [-10.673, 4.401, 10.059], [-7.624, 4.401, 10.059], [-4.574, 4.401, 10.059], [-12.198, 12.324, 10.059], [-6.099, 1.761, 10.059], [-3.049, 1.761, 10.059], [-4.574, 9.683, 10.059], [-4.575, 6.161, 7.792], [-12.198, 8.802, 7.792], [-9.149, 8.802, 7.792], [-3.05, 3.52, 7.792], [-10.674, 6.161, 7.792], [-7.624, 6.161, 7.792], [-1.525, 0.88, 7.792], [-9.149, 3.52, 7.792], [-6.1, 3.52, 7.792], [-3.05, 8.802, 7.792], [-10.674, 11.443, 7.792], [-7.624, 11.443, 7.792], [-6.1, 8.802, 7.792], [-12.198, 10.563, 6.618], [-9.149, 10.563, 6.618], [-6.099, 10.563, 6.618], [-10.674, 7.922, 6.618], [-7.624, 7.922, 6.618], [-4.575, 7.922, 6.618], [-9.149, 5.281, 6.618], [-6.099, 5.281, 6.618], [-3.05, 5.281, 6.618], [-7.624, 2.641, 6.618], [-4.575, 2.641, 6.618], [-1.525, 2.641, 6.618], [-3.05, 10.563, 6.618], [-3.05, 7.042, 5.5], [-10.674, 9.683, 5.5], [-7.624, 9.683, 5.5], [-1.525, 4.401, 5.5], [-9.149, 7.042, 5.5], [-6.099, 7.042, 5.5], [-10.674, 4.401, 5.5], [-7.624, 4.401, 5.5], [-4.575, 4.401, 5.5], [-12.198, 12.324, 5.5], [-6.099, 1.761, 5.5], [-3.05, 1.761, 5.5], [-4.575, 9.683, 5.5], [-16.012, 13.139, 19.25], [-21.333, 14.586, 19.394], [-17.51, 18.431, 19.265], [-22.868, 19.865, 19.131], [-14.043, 15.153, 19.131], [-19.381, 16.464, 19.392], [-15.671, 20.503, 19.25], [-21.013, 21.794, 19.266], [-13.299, 12.583, 19.265], [-18.73, 13.835, 19.396], [-14.912, 17.79, 19.132], [-20.139, 19.167, 19.249], [-16.749, 15.729, 19.413], [-22.013, 17.234, 19.414], [-18.29, 21.124, 19.392], [-23.733, 22.487, 19.415], [-18.287, 15.388, 21.779], [-12.936, 14.093, 21.751], [-19.82, 20.687, 21.731], [-14.496, 19.355, 21.761], [-16.382, 17.363, 21.75], [-21.717, 18.724, 21.76], [-14.852, 12.106, 21.731], [-20.207, 13.427, 21.78], [-15.604, 14.73, 21.761], [-20.946, 16.07, 21.779], [-17.144, 20.016, 21.731], [-22.499, 21.353, 21.751], [-19.046, 18.046, 21.722], [-13.714, 16.722, 21.611], [-17.526, 12.755, 21.723], [-12.196, 11.444, 21.723], [-15.239, 16.283, 24.143], [-20.576, 17.603, 24.143], [-16.764, 21.564, 24.143], [-22.1, 22.885, 24.143], [-17.145, 14.302, 24.143], [-22.482, 15.622, 24.143], [-18.67, 19.584, 24.143], [-24.006, 20.904, 24.143], [-17.907, 16.943, 24.143], [-23.244, 18.263, 24.143], [-19.432, 22.225, 24.143], [-24.769, 23.545, 24.143], [-14.477, 13.642, 24.143], [-19.813, 14.962, 24.143], [-16.002, 18.924, 24.143], [-21.338, 20.244, 24.143], [-16.002, 13.202, 26.498], [-21.338, 14.522, 26.498], [-17.526, 18.483, 26.498], [-22.863, 19.804, 26.498], [-14.096, 15.182, 26.498], [-19.432, 16.503, 26.498], [-15.62, 20.464, 26.498], [-20.957, 21.784, 26.498], [-13.333, 12.541, 26.498], [-18.67, 13.862, 26.498], [-14.858, 17.823, 26.498], [-20.194, 19.144, 26.498], [-16.764, 15.842, 26.498], [-22.1, 17.163, 26.498], [-18.289, 21.124, 26.498], [-23.625, 22.445, 26.498]]}, "run_times": ["search of a film's placings with PET-MAD (168 atoms): 111 s on 16 vCPUs (AMD EPYC).", "r²SCAN+rVV10 relaxation of a slab, 5 runs (64 to 168 atoms): 49 to 444 s each on 16 vCPUs (AMD EPYC, Intel Xeon)."]}